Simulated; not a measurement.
{"material": "amorphous Hf₀.₉Pr₀.₁O₁.₉₅ on GaN", "family": "amorphous insulators on GaN and silicon carbide", "design": {"channel": "GaN", "host": "Hf", "guest": "Pr", "share": 0.1, "nitrogen": 0}, "what": "one periodic stack of amorphous Hf₀.₉Pr₀.₁O₁.₉₅ and GaN(0001), with two interfaces", "formula": "Ga120Hf32Pr4H18N120O79", "method": "Quenched from the melt with the learned potential PET-MAD, and partly relaxed in r²SCAN (our DFT code) with the channel's inner planes held. The barriers use this stack's line-up, HSE06 edges for the channel, and dielectric-dependent PBE0 edges for the vibrating glass. The channel is two mirrored halves, whose backs are capped with hydrogen and face each other across a gap.", "check_against_measurements": {"summary": "Barriers for holes were compared with 18 photoemission values from three groups, mostly of simple oxides on GaN. A change of insulator within one group's values was 0.63 eV off, against 1.03 eV for predicting no change, but among the metal oxides alone it was hardly better than predicting no change. Barriers for electrons failed the same check (1.6 eV off, no better than no change), and oxynitrides, the interface's own dipole and the other properties are unchecked.", "properties": {"barrier for holes": {"bar": "missed, with an error in a change of 0.63 eV, where 0.5 was allowed and predicting no change gives 1.03", "least_change_taken_as_resolved": "0.65 eV"}}, "failed": {"barrier for electrons": "an error in a change of 1.63 eV, against a bar of 0.50 and 1.60 for predicting no change"}}, "known_limit": "Against 12 measured cases on GaN and SiC, ten of this method's conduction edges were within about 0.8 eV, as often high as low. MgO's was about 3 eV too low, and that of an oxide of Al and Ti 1.5 eV too high. So a change in the barrier for electrons between insulators was no better than predicting none. Where our DFT code holds a lanthanide's 4f shell in the core, it uses pslibrary's PAW files with an added f projector. That projector was set by agreement with VASP, so a repeat in VASP isn't wholly independent.", "caveats": ["The learned potential treated Pr as La. DFT has Pr with its 4f shell in the core, so the edges leave out any 4f levels.", "By our own rule, a cell is partly crystallised if its cations' strongest Bragg peak is over half a perfect crystal's. Glassy ones have 0.15 to 0.4 of it, and some lie between.", "The hybrid's gaps of these glasses can miss those of real films by about 2 eV either way. Silica's is 9.9 eV against a measured 8.9 (Afanas'ev and Stesmans, 2000), and MgO's barriers on GaN are 2.3 eV for holes and 0.1 for electrons, against a measured 1.2 and 2.8 (Supardan and colleagues, 2019)."], "against_photoemission": "This very pair wasn't compared. In the check's HfO₂ on GaN, the barrier for holes is 0.31 eV above the median of 2 series of measurements (whose values span 1.3 eV). This design may miss by another amount.", "quench_ps": 13.8, "partly_crystallised": false, "strongest_bragg_peak_of_the_cations": 0.415, "barriers_ev": {"electrons": 1.73, "holes": 1.104}, "r2scan_gap_at_one_k_point_ev": 2.349, "largest_force_left_ev_angstrom": 0.526, "structure_from_learned_potential": {"lattice_angstrom": [[9.567, 5.524, 0.0], [-9.567, 5.524, 0.0], [0.0, 0.0, 44.52]], "sites_fractional": [["Ga", 0.002, 0.4983, 0.6303], ["Ga", 0.1637, 0.8334, 0.6298], ["Ga", 0.9959, 0.002, 0.6303], ["Ga", 0.1668, 0.3335, 0.6293], ["Ga", 0.3377, 0.6696, 0.6302], ["Ga", 0.3363, 0.1705, 0.6282], ["Ga", 0.4996, 0.4996, 0.6282], ["Ga", 0.6688, 0.8392, 0.6286], ["Ga", 0.4977, 0.9982, 0.6303], ["Ga", 0.6676, 0.3332, 0.629], ["Ga", 0.8325, 0.6683, 0.6321], ["Ga", 0.8313, 0.1658, 0.6296], ["N", 0.1677, 0.6669, 0.6165], ["N", 0.3308, 0.9998, 0.6159], ["N", 0.1663, 0.1664, 0.6157], ["N", 0.3346, 0.502, 0.6152], ["N", 0.5003, 0.8337, 0.615], ["N", 0.5036, 0.3356, 0.6144], ["N", 0.6681, 0.6688, 0.6161], ["N", 0.8335, 0.0034, 0.6145], ["N", 0.6643, 0.1655, 0.6157], ["N", 0.8359, 0.5024, 0.6169], ["N", 0.9963, 0.8343, 0.6162], ["N", 0.9979, 0.3324, 0.6155], ["Ga", 0.167, 0.6666, 0.5722], ["Ga", 0.3331, 0.9996, 0.5719], ["Ga", 0.1662, 0.1664, 0.5719], ["Ga", 0.3335, 0.5005, 0.5716], ["Ga", 0.4999, 0.8331, 0.5716], ["Ga", 0.5006, 0.3336, 0.571], ["Ga", 0.6676, 0.6672, 0.572], ["Ga", 0.8337, 0.0006, 0.5713], ["Ga", 0.6663, 0.1661, 0.5718], ["Ga", 0.834, 0.5009, 0.5723], ["Ga", 0.999, 0.8333, 0.5723], ["Ga", 0.9995, 0.3332, 0.5718], ["N", 0.0, 0.5, 0.5575], ["N", 0.1667, 0.8333, 0.5575], ["N", 0.0, 0.0, 0.5575], ["N", 0.1667, 0.3333, 0.5575], ["N", 0.3333, 0.6667, 0.5575], ["N", 0.3333, 0.1667, 0.5575], ["N", 0.5, 0.5, 0.5575], ["N", 0.6667, 0.8333, 0.5575], ["N", 0.5, 0.0, 0.5575], ["N", 0.6667, 0.3333, 0.5575], ["N", 0.8333, 0.6667, 0.5575], ["N", 0.8333, 0.1667, 0.5575], ["Ga", 0.0, 0.5, 0.5136], ["Ga", 0.1667, 0.8333, 0.5136], ["Ga", 0.0, 0.0, 0.5136], ["Ga", 0.1667, 0.3333, 0.5136], ["Ga", 0.3333, 0.6667, 0.5136], ["Ga", 0.3333, 0.1667, 0.5136], ["Ga", 0.5, 0.5, 0.5136], ["Ga", 0.6667, 0.8333, 0.5136], ["Ga", 0.5, 0.0, 0.5136], ["Ga", 0.6667, 0.3333, 0.5136], ["Ga", 0.8333, 0.6667, 0.5136], ["Ga", 0.8333, 0.1667, 0.5136], ["N", 0.1667, 0.6667, 0.4992], ["N", 0.3333, 1.0, 0.4992], ["N", 0.1667, 0.1667, 0.4992], ["N", 0.3333, 0.5, 0.4992], ["N", 0.5, 0.8333, 0.4992], ["N", 0.5, 0.3333, 0.4992], ["N", 0.6667, 0.6667, 0.4992], ["N", 0.8333, 1.0, 0.4992], ["N", 0.6667, 0.1667, 0.4992], ["N", 0.8333, 0.5, 0.4992], ["N", 0.0, 0.8333, 0.4992], ["N", 1.0, 0.3333, 0.4992], ["Ga", 0.1667, 0.6667, 0.4552], ["Ga", 0.3333, 1.0, 0.4552], ["Ga", 0.1667, 0.1667, 0.4552], ["Ga", 0.3333, 0.5, 0.4552], ["Ga", 0.5, 0.8333, 0.4552], ["Ga", 0.5, 0.3333, 0.4552], ["Ga", 0.6667, 0.6667, 0.4552], ["Ga", 0.8333, 1.0, 0.4552], ["Ga", 0.6667, 0.1667, 0.4552], ["Ga", 0.8333, 0.5, 0.4552], ["Ga", 0.0, 0.8333, 0.4552], ["Ga", 1.0, 0.3333, 0.4552], ["N", 0.0, 0.5, 0.4408], ["N", 0.1667, 0.8333, 0.4408], ["N", 0.0, 0.0, 0.4408], ["N", 0.1667, 0.3333, 0.4408], ["N", 0.3333, 0.6667, 0.4408], ["N", 0.3333, 0.1667, 0.4408], ["N", 0.5, 0.5, 0.4408], ["N", 0.6667, 0.8333, 0.4408], ["N", 0.5, 0.0, 0.4408], ["N", 0.6667, 0.3333, 0.4408], ["N", 0.8333, 0.6667, 0.4408], ["N", 0.8333, 0.1667, 0.4408], ["Ga", 0.0, 0.5, 0.3969], ["Ga", 0.1667, 0.8333, 0.3969], ["Ga", 0.0, 0.0, 0.3969], ["Ga", 0.1667, 0.3333, 0.3969], ["Ga", 0.3333, 0.6667, 0.3969], ["Ga", 0.3333, 0.1667, 0.3969], ["Ga", 0.5, 0.5, 0.3969], ["Ga", 0.6667, 0.8333, 0.3969], ["Ga", 0.5, 0.0, 0.3969], ["Ga", 0.6667, 0.3333, 0.3969], ["Ga", 0.8333, 0.6667, 0.3969], ["Ga", 0.8333, 0.1667, 0.3969], ["N", 0.1667, 0.6667, 0.3825], ["N", 0.3333, 1.0, 0.3825], ["N", 0.1667, 0.1667, 0.3825], ["N", 0.3333, 0.5, 0.3825], ["N", 0.5, 0.8333, 0.3825], ["N", 0.5, 0.3333, 0.3825], ["N", 0.6667, 0.6667, 0.3825], ["N", 0.8333, 1.0, 0.3825], ["N", 0.6667, 0.1667, 0.3825], ["N", 0.8333, 0.5, 0.3825], ["N", 0.0, 0.8333, 0.3825], ["N", 1.0, 0.3333, 0.3825], ["H", 0.3333, 1.0, 0.3596], ["H", 0.1667, 0.1667, 0.3596], ["H", 0.3333, 0.5, 0.3596], ["H", 0.5, 0.8333, 0.3596], ["H", 0.6667, 0.6667, 0.3596], ["H", 0.6667, 0.1667, 0.3596], ["H", 0.8333, 0.5, 0.3596], ["H", 0.0, 0.8333, 0.3596], ["H", 1.0, 0.3333, 0.3596], ["Ga", 0.0036, 0.5012, 0.0004], ["Ga", 0.1708, 0.8336, 0.0002], ["Ga", 0.0066, 0.003, 0.0015], ["Ga", 0.1688, 0.3353, 0.0006], ["Ga", 0.3355, 0.6679, 0.0011], ["Ga", 0.3376, 0.1698, 0.9972], ["Ga", 0.4977, 0.5009, 0.0038], ["Ga", 0.6694, 0.8316, 0.0009], ["Ga", 0.5034, 0.0014, 0.9996], ["Ga", 0.6674, 0.3344, 0.9999], ["Ga", 0.8362, 0.6668, 0.0005], ["Ga", 0.8345, 0.1671, 0.0016], ["N", 0.1679, 0.6666, 0.0149], ["N", 0.3365, 0.003, 0.0134], ["N", 0.1741, 0.1708, 0.0146], ["N", 0.331, 0.5015, 0.016], ["N", 0.5033, 0.8341, 0.0147], ["N", 0.5016, 0.3333, 0.0142], ["N", 0.6693, 0.6668, 0.0157], ["N", 0.8356, 0.9999, 0.0142], ["N", 0.6684, 0.1685, 0.0146], ["N", 0.8357, 0.4992, 0.0141], ["N", 0.0033, 0.8338, 0.0143], ["N", 0.0014, 0.3343, 0.0149], ["Ga", 0.1667, 0.6666, 0.0585], ["Ga", 0.3339, 0.001, 0.0576], ["Ga", 0.1688, 0.1678, 0.0582], ["Ga", 0.3323, 0.5002, 0.0592], ["Ga", 0.5005, 0.8336, 0.0584], ["Ga", 0.4998, 0.332, 0.0582], ["Ga", 0.6675, 0.6671, 0.059], ["Ga", 0.8336, 0.9999, 0.0584], ["Ga", 0.6666, 0.1668, 0.0583], ["Ga", 0.8335, 0.4996, 0.0582], ["Ga", 0.0006, 0.8332, 0.0583], ["Ga", 0.0006, 0.3339, 0.0585], ["N", 0.0, 0.5, 0.0727], ["N", 0.1667, 0.8333, 0.0727], ["N", 0.0, 0.0, 0.0727], ["N", 0.1667, 0.3333, 0.0727], ["N", 0.3333, 0.6667, 0.0727], ["N", 0.3333, 0.1667, 0.0727], ["N", 0.5, 0.5, 0.0727], ["N", 0.6667, 0.8333, 0.0727], ["N", 0.5, 0.0, 0.0727], ["N", 0.6667, 0.3333, 0.0727], ["N", 0.8333, 0.6667, 0.0727], ["N", 0.8333, 0.1667, 0.0727], ["Ga", 0.0, 0.5, 0.1167], ["Ga", 0.1667, 0.8333, 0.1167], ["Ga", 0.0, 0.0, 0.1167], ["Ga", 0.1667, 0.3333, 0.1167], ["Ga", 0.3333, 0.6667, 0.1167], ["Ga", 0.3333, 0.1667, 0.1167], ["Ga", 0.5, 0.5, 0.1167], ["Ga", 0.6667, 0.8333, 0.1167], ["Ga", 0.5, 0.0, 0.1167], ["Ga", 0.6667, 0.3333, 0.1167], ["Ga", 0.8333, 0.6667, 0.1167], ["Ga", 0.8333, 0.1667, 0.1167], ["N", 0.1667, 0.6667, 0.1311], ["N", 0.3333, 1.0, 0.1311], ["N", 0.1667, 0.1667, 0.1311], ["N", 0.3333, 0.5, 0.1311], ["N", 0.5, 0.8333, 0.1311], ["N", 0.5, 0.3333, 0.1311], ["N", 0.6667, 0.6667, 0.1311], ["N", 0.8333, 1.0, 0.1311], ["N", 0.6667, 0.1667, 0.1311], ["N", 0.8333, 0.5, 0.1311], ["N", 0.0, 0.8333, 0.1311], ["N", 1.0, 0.3333, 0.1311], ["Ga", 0.1667, 0.6667, 0.175], ["Ga", 0.3333, 1.0, 0.175], ["Ga", 0.1667, 0.1667, 0.175], ["Ga", 0.3333, 0.5, 0.175], ["Ga", 0.5, 0.8333, 0.175], ["Ga", 0.5, 0.3333, 0.175], ["Ga", 0.6667, 0.6667, 0.175], ["Ga", 0.8333, 1.0, 0.175], ["Ga", 0.6667, 0.1667, 0.175], ["Ga", 0.8333, 0.5, 0.175], ["Ga", 0.0, 0.8333, 0.175], ["Ga", 1.0, 0.3333, 0.175], ["N", 0.0, 0.5, 0.1894], ["N", 0.1667, 0.8333, 0.1894], ["N", 0.0, 0.0, 0.1894], ["N", 0.1667, 0.3333, 0.1894], ["N", 0.3333, 0.6667, 0.1894], ["N", 0.3333, 0.1667, 0.1894], ["N", 0.5, 0.5, 0.1894], ["N", 0.6667, 0.8333, 0.1894], ["N", 0.5, 0.0, 0.1894], ["N", 0.6667, 0.3333, 0.1894], ["N", 0.8333, 0.6667, 0.1894], ["N", 0.8333, 0.1667, 0.1894], ["Ga", 0.0, 0.5, 0.2334], ["Ga", 0.1667, 0.8333, 0.2334], ["Ga", 0.0, 0.0, 0.2334], ["Ga", 0.1667, 0.3333, 0.2334], ["Ga", 0.3333, 0.6667, 0.2334], ["Ga", 0.3333, 0.1667, 0.2334], ["Ga", 0.5, 0.5, 0.2334], ["Ga", 0.6667, 0.8333, 0.2334], ["Ga", 0.5, 0.0, 0.2334], ["Ga", 0.6667, 0.3333, 0.2334], ["Ga", 0.8333, 0.6667, 0.2334], ["Ga", 0.8333, 0.1667, 0.2334], ["N", 0.1667, 0.6667, 0.2477], ["N", 0.3333, 1.0, 0.2477], ["N", 0.1667, 0.1667, 0.2477], ["N", 0.3333, 0.5, 0.2477], ["N", 0.5, 0.8333, 0.2477], ["N", 0.5, 0.3333, 0.2477], ["N", 0.6667, 0.6667, 0.2477], ["N", 0.8333, 1.0, 0.2477], ["N", 0.6667, 0.1667, 0.2477], ["N", 0.8333, 0.5, 0.2477], ["N", 0.0, 0.8333, 0.2477], ["N", 1.0, 0.3333, 0.2477], ["H", 0.3333, 1.0, 0.2706], ["H", 0.1667, 0.1667, 0.2706], ["H", 0.3333, 0.5, 0.2706], ["H", 0.5, 0.8333, 0.2706], ["H", 0.6667, 0.6667, 0.2706], ["H", 0.6667, 0.1667, 0.2706], ["H", 0.8333, 0.5, 0.2706], ["H", 0.0, 0.8333, 0.2706], ["H", 1.0, 0.3333, 0.2706], ["O", 0.2048, 0.5193, 0.9062], ["Hf", 0.1216, 0.3433, 0.8742], ["Hf", 0.1878, 0.5061, 0.6952], ["O", 0.5209, 0.4308, 0.9169], ["Hf", 0.0799, 0.247, 0.7527], ["O", 0.8956, 0.9795, 0.9088], ["O", 0.4785, 0.5112, 0.9633], ["O", 0.344, 0.6705, 0.6726], ["O", 0.826, 0.6586, 0.6748], ["O", 0.7915, 0.6118, 0.7677], ["O", 0.659, 0.8085, 0.9586], ["O", 0.3486, 0.9721, 0.722], ["O", 0.0762, 0.3565, 0.7909], ["O", 0.6704, 0.3249, 0.9575], ["O", 0.1308, 0.8198, 0.6708], ["Hf", 0.5041, 0.0197, 0.8761], ["O", 0.5165, 0.4973, 0.67], ["O", 0.8815, 0.48, 0.7215], ["Hf", 0.8392, 0.3374, 0.9352], ["O", 0.2199, 0.7285, 0.8036], ["O", 0.0315, 0.7985, 0.7327], ["O", 0.6593, 0.1708, 0.8474], ["O", 0.8337, 0.37, 0.8031], ["Hf", 0.3268, 0.442, 0.9287], ["Hf", 0.7978, 0.2919, 0.7006], ["O", 0.6421, 0.259, 0.7301], ["O", 0.6412, 0.9834, 0.7212], ["Pr", 0.1395, 0.0182, 0.8248], ["Hf", 0.1715, 0.6664, 0.9322], ["Hf", 0.8142, 0.3552, 0.8658], ["O", 0.5842, 0.3596, 0.7814], ["O", 0.4219, 0.842, 0.8499], ["Hf", 0.2669, 0.3741, 0.8115], ["O", 0.7373, 0.6545, 0.8945], ["O", 0.406, 0.8378, 0.7597], ["Pr", 0.1598, 0.978, 0.9254], ["O", 0.5253, 0.9955, 0.9591], ["Hf", 0.0593, 0.5172, 0.8128], ["O", 0.3511, 0.7883, 0.9056], ["Hf", 0.5643, 0.5254, 0.7678], ["O", 0.3335, 0.6803, 0.9592], ["Hf", 0.5478, 0.2596, 0.8253], ["O", 0.9809, 0.5726, 0.8481], ["O", 0.9475, 0.2786, 0.9046], ["O", 0.82, 0.16, 0.6714], ["Hf", 0.5476, 0.4771, 0.87], ["O", 0.0844, 0.7519, 0.9041], ["Hf", 0.9905, 0.6651, 0.6972], ["O", 0.5525, 0.1246, 0.7913], ["Hf", 0.4277, 0.85, 0.7047], ["O", 0.8129, 0.6542, 0.96], ["O", 0.502, 0.7113, 0.7217], ["Hf", 0.9226, 0.6692, 0.8773], ["O", 0.3879, 0.053, 0.8377], ["O", 0.5904, 0.5091, 0.724], ["O", 0.1749, 0.8205, 0.9589], ["O", 0.4982, 0.2701, 0.8759], ["Hf", 0.5167, 0.8443, 0.9352], ["O", 0.7904, 0.8266, 0.7196], ["O", 0.168, 0.3393, 0.9593], ["O", 0.0175, 0.5781, 0.772], ["Hf", 0.8468, 0.0248, 0.7019], ["Hf", 0.512, 0.24, 0.9228], ["O", 0.3848, 0.0437, 0.9064], ["Hf", 0.4497, 0.1234, 0.7527], ["O", 0.2072, 0.4081, 0.7299], ["O", 0.8371, 0.0077, 0.8435], ["O", 0.3585, 0.1988, 0.6693], ["O", 0.4773, 0.969, 0.6701], ["Hf", 0.5146, 0.3382, 0.6954], ["O", 0.6837, 0.8503, 0.67], ["Pr", 0.1787, 0.032, 0.7001], ["O", 0.3905, 0.5094, 0.7812], ["Hf", 0.6547, 0.6349, 0.9379], ["O", 0.6746, 0.2146, 0.9048], ["O", 0.6671, 0.7309, 0.7757], ["O", 0.9832, 0.0175, 0.6713], ["O", 0.8651, 0.481, 0.9026], ["Pr", 0.8081, 0.1316, 0.8086], ["Hf", 0.7728, 0.8713, 0.8739], ["O", 0.667, 0.3251, 0.6715], ["O", 0.9513, 0.8482, 0.8612], ["O", 0.9073, 0.2268, 0.7267], ["Hf", 0.9898, 0.1513, 0.9338], ["O", 0.1486, 0.2259, 0.8443], ["Hf", 0.4107, 0.9124, 0.8074], ["O", 0.8542, 0.1857, 0.9598], ["O", 0.5744, 0.6852, 0.8575], ["O", 0.0338, 0.03, 0.9609], ["O", 0.6191, 0.9296, 0.8945], ["O", 0.352, 0.4496, 0.879], ["Hf", 0.8018, 0.4434, 0.7647], ["O", 0.3554, 0.1746, 0.9551], ["O", 0.1708, 0.3594, 0.6692], ["O", 0.011, 0.8615, 0.7928], ["Hf", 0.8791, 0.8313, 0.7616], ["O", 0.5934, 0.9182, 0.8013], ["O", 0.0046, 0.4932, 0.6738], ["Hf", 0.1828, 0.7741, 0.7596], ["O", 0.4451, 0.3747, 0.8284], ["O", 0.7078, 0.4509, 0.8482], ["Hf", 0.6077, 0.8618, 0.7593], ["O", 0.007, 0.5033, 0.9574], ["O", 0.1919, 0.2033, 0.7845], ["Hf", 0.6307, 0.6804, 0.6953], ["O", 0.0262, 0.0685, 0.7292], ["O", 0.2855, 0.979, 0.7796], ["O", 0.8288, 0.9945, 0.7686], ["O", 0.3791, 0.2303, 0.7295], ["O", 0.2303, 0.518, 0.8405], ["O", 0.9639, 0.3307, 0.8469], ["Hf", 0.3923, 0.6648, 0.8734], ["O", 0.1933, 0.6843, 0.7184], ["O", 0.1715, 0.24, 0.9089], ["O", 0.488, 0.6525, 0.9149]]}, "structure_after_r2scan": {"lattice_angstrom": [[9.567, 5.524, 0.0], [-9.567, 5.524, 0.0], [0.0, 0.0, 44.52]], "sites_fractional": [["Ga", 0.9969, 0.496, 0.6309], ["Ga", 0.1594, 0.8273, 0.6304], ["Ga", 0.9955, 0.9996, 0.6268], ["Ga", 0.1635, 0.3307, 0.6296], ["Ga", 0.3281, 0.6614, 0.6323], ["Ga", 0.3364, 0.1709, 0.6281], ["Ga", 0.4978, 0.4982, 0.6291], ["Ga", 0.6668, 0.8375, 0.6277], ["Ga", 0.4914, 0.9921, 0.6333], ["Ga", 0.6644, 0.3306, 0.6304], ["Ga", 0.8281, 0.6662, 0.6323], ["Ga", 0.8289, 0.1657, 0.6281], ["N", 0.1636, 0.663, 0.6165], ["N", 0.3278, 0.9965, 0.6169], ["N", 0.1668, 0.1665, 0.6149], ["N", 0.3316, 0.4991, 0.616], ["N", 0.4937, 0.8285, 0.6165], ["N", 0.503, 0.3356, 0.6146], ["N", 0.6654, 0.6672, 0.6158], ["N", 0.8311, 0.0023, 0.6135], ["N", 0.6571, 0.1605, 0.6164], ["N", 0.8314, 0.5, 0.6171], ["N", 0.994, 0.8294, 0.6157], ["N", 0.9966, 0.3325, 0.6152], ["Ga", 0.1666, 0.6659, 0.5724], ["Ga", 0.3329, 0.9991, 0.5726], ["Ga", 0.1671, 0.1673, 0.5714], ["Ga", 0.3333, 0.5006, 0.5722], ["Ga", 0.4983, 0.8326, 0.5725], ["Ga", 0.501, 0.3341, 0.5713], ["Ga", 0.6673, 0.6667, 0.572], ["Ga", 0.833, 0.0005, 0.5706], ["Ga", 0.6644, 0.1653, 0.5724], ["Ga", 0.8333, 0.5004, 0.5727], ["Ga", 0.999, 0.832, 0.572], ["Ga", 0.9998, 0.3337, 0.5717], ["N", 0.0, 0.5, 0.5575], ["N", 0.1667, 0.8333, 0.5575], ["N", 0.0, 0.0, 0.5575], ["N", 0.1667, 0.3333, 0.5575], ["N", 0.3333, 0.6667, 0.5575], ["N", 0.3333, 0.1667, 0.5575], ["N", 0.5, 0.5, 0.5575], ["N", 0.6667, 0.8333, 0.5575], ["N", 0.5, 0.0, 0.5575], ["N", 0.6667, 0.3333, 0.5575], ["N", 0.8333, 0.6667, 0.5575], ["N", 0.8333, 0.1667, 0.5575], ["Ga", 0.0, 0.5, 0.5136], ["Ga", 0.1667, 0.8333, 0.5136], ["Ga", 0.0, 0.0, 0.5136], ["Ga", 0.1667, 0.3333, 0.5136], ["Ga", 0.3333, 0.6667, 0.5136], ["Ga", 0.3333, 0.1667, 0.5136], ["Ga", 0.5, 0.5, 0.5136], ["Ga", 0.6667, 0.8333, 0.5136], ["Ga", 0.5, 0.0, 0.5136], ["Ga", 0.6667, 0.3333, 0.5136], ["Ga", 0.8333, 0.6667, 0.5136], ["Ga", 0.8333, 0.1667, 0.5136], ["N", 0.1667, 0.6667, 0.4992], ["N", 0.3333, 1.0, 0.4992], ["N", 0.1667, 0.1667, 0.4992], ["N", 0.3333, 0.5, 0.4992], ["N", 0.5, 0.8333, 0.4992], ["N", 0.5, 0.3333, 0.4992], ["N", 0.6667, 0.6667, 0.4992], ["N", 0.8333, 1.0, 0.4992], ["N", 0.6667, 0.1667, 0.4992], ["N", 0.8333, 0.5, 0.4992], ["N", 0.0, 0.8333, 0.4992], ["N", 1.0, 0.3333, 0.4992], ["Ga", 0.1667, 0.6667, 0.4552], ["Ga", 0.3333, 1.0, 0.4552], ["Ga", 0.1667, 0.1667, 0.4552], ["Ga", 0.3333, 0.5, 0.4552], ["Ga", 0.5, 0.8333, 0.4552], ["Ga", 0.5, 0.3333, 0.4552], ["Ga", 0.6667, 0.6667, 0.4552], ["Ga", 0.8333, 1.0, 0.4552], ["Ga", 0.6667, 0.1667, 0.4552], ["Ga", 0.8333, 0.5, 0.4552], ["Ga", 0.0, 0.8333, 0.4552], ["Ga", 1.0, 0.3333, 0.4552], ["N", 0.0, 0.5, 0.4408], ["N", 0.1667, 0.8333, 0.4408], ["N", 0.0, 0.0, 0.4408], ["N", 0.1667, 0.3333, 0.4408], ["N", 0.3333, 0.6667, 0.4408], ["N", 0.3333, 0.1667, 0.4408], ["N", 0.5, 0.5, 0.4408], ["N", 0.6667, 0.8333, 0.4408], ["N", 0.5, 0.0, 0.4408], ["N", 0.6667, 0.3333, 0.4408], ["N", 0.8333, 0.6667, 0.4408], ["N", 0.8333, 0.1667, 0.4408], ["Ga", 0.0, 0.5, 0.3969], ["Ga", 0.1667, 0.8333, 0.3969], ["Ga", 0.0, 0.0, 0.3969], ["Ga", 0.1667, 0.3333, 0.3969], ["Ga", 0.3333, 0.6667, 0.3969], ["Ga", 0.3333, 0.1667, 0.3969], ["Ga", 0.5, 0.5, 0.3969], ["Ga", 0.6667, 0.8333, 0.3969], ["Ga", 0.5, 0.0, 0.3969], ["Ga", 0.6667, 0.3333, 0.3969], ["Ga", 0.8333, 0.6667, 0.3969], ["Ga", 0.8333, 0.1667, 0.3969], ["N", 0.1667, 0.6667, 0.3825], ["N", 0.3333, 1.0, 0.3825], ["N", 0.1667, 0.1667, 0.3825], ["N", 0.3333, 0.5, 0.3825], ["N", 0.5, 0.8333, 0.3825], ["N", 0.5, 0.3333, 0.3825], ["N", 0.6667, 0.6667, 0.3825], ["N", 0.8333, 1.0, 0.3825], ["N", 0.6667, 0.1667, 0.3825], ["N", 0.8333, 0.5, 0.3825], ["N", 0.0, 0.8333, 0.3825], ["N", 1.0, 0.3333, 0.3825], ["H", 0.3333, 1.0, 0.3596], ["H", 0.1667, 0.1667, 0.3596], ["H", 0.3333, 0.5, 0.3596], ["H", 0.5, 0.8333, 0.3596], ["H", 0.6667, 0.6667, 0.3596], ["H", 0.6667, 0.1667, 0.3596], ["H", 0.8333, 0.5, 0.3596], ["H", 0.0, 0.8333, 0.3596], ["H", 1.0, 0.3333, 0.3596], ["Ga", 0.0031, 0.5011, 0.9999], ["Ga", 0.1701, 0.8335, 0.9999], ["Ga", 0.0063, 0.0028, 0.0016], ["Ga", 0.1684, 0.3353, 0.0007], ["Ga", 0.3348, 0.6682, 0.0006], ["Ga", 0.3369, 0.1692, 0.997], ["Ga", 0.4972, 0.5009, 0.0036], ["Ga", 0.6688, 0.8316, 0.0006], ["Ga", 0.503, 0.0014, 0.9991], ["Ga", 0.6672, 0.334, 0.9996], ["Ga", 0.8351, 0.6662, 0.0005], ["Ga", 0.8343, 0.1673, 0.0016], ["N", 0.1675, 0.6666, 0.0146], ["N", 0.3361, 0.0027, 0.0133], ["N", 0.1741, 0.1711, 0.0147], ["N", 0.3308, 0.502, 0.0159], ["N", 0.5028, 0.8342, 0.0144], ["N", 0.5015, 0.3333, 0.0139], ["N", 0.6685, 0.667, 0.0156], ["N", 0.8353, 0.9998, 0.0142], ["N", 0.6679, 0.1682, 0.0144], ["N", 0.8353, 0.4988, 0.014], ["N", 0.0027, 0.8333, 0.0143], ["N", 0.0013, 0.3347, 0.0149], ["Ga", 0.1666, 0.6666, 0.0583], ["Ga", 0.3339, 0.0009, 0.0574], ["Ga", 0.1689, 0.1679, 0.0582], ["Ga", 0.3322, 0.5004, 0.059], ["Ga", 0.5003, 0.8336, 0.0581], ["Ga", 0.4998, 0.3321, 0.058], ["Ga", 0.6674, 0.6673, 0.0588], ["Ga", 0.8334, 0.9998, 0.0583], ["Ga", 0.6664, 0.1667, 0.0582], ["Ga", 0.8335, 0.4995, 0.058], ["Ga", 0.0005, 0.8331, 0.0582], ["Ga", 0.0006, 0.3341, 0.0584], ["N", 0.0, 0.5, 0.0727], ["N", 0.1667, 0.8333, 0.0727], ["N", 0.0, 0.0, 0.0727], ["N", 0.1667, 0.3333, 0.0727], ["N", 0.3333, 0.6667, 0.0727], ["N", 0.3333, 0.1667, 0.0727], ["N", 0.5, 0.5, 0.0727], ["N", 0.6667, 0.8333, 0.0727], ["N", 0.5, 0.0, 0.0727], ["N", 0.6667, 0.3333, 0.0727], ["N", 0.8333, 0.6667, 0.0727], ["N", 0.8333, 0.1667, 0.0727], ["Ga", 0.0, 0.5, 0.1167], ["Ga", 0.1667, 0.8333, 0.1167], ["Ga", 0.0, 0.0, 0.1167], ["Ga", 0.1667, 0.3333, 0.1167], ["Ga", 0.3333, 0.6667, 0.1167], ["Ga", 0.3333, 0.1667, 0.1167], ["Ga", 0.5, 0.5, 0.1167], ["Ga", 0.6667, 0.8333, 0.1167], ["Ga", 0.5, 0.0, 0.1167], ["Ga", 0.6667, 0.3333, 0.1167], ["Ga", 0.8333, 0.6667, 0.1167], ["Ga", 0.8333, 0.1667, 0.1167], ["N", 0.1667, 0.6667, 0.1311], ["N", 0.3333, 1.0, 0.1311], ["N", 0.1667, 0.1667, 0.1311], ["N", 0.3333, 0.5, 0.1311], ["N", 0.5, 0.8333, 0.1311], ["N", 0.5, 0.3333, 0.1311], ["N", 0.6667, 0.6667, 0.1311], ["N", 0.8333, 1.0, 0.1311], ["N", 0.6667, 0.1667, 0.1311], ["N", 0.8333, 0.5, 0.1311], ["N", 0.0, 0.8333, 0.1311], ["N", 1.0, 0.3333, 0.1311], ["Ga", 0.1667, 0.6667, 0.175], ["Ga", 0.3333, 1.0, 0.175], ["Ga", 0.1667, 0.1667, 0.175], ["Ga", 0.3333, 0.5, 0.175], ["Ga", 0.5, 0.8333, 0.175], ["Ga", 0.5, 0.3333, 0.175], ["Ga", 0.6667, 0.6667, 0.175], ["Ga", 0.8333, 1.0, 0.175], ["Ga", 0.6667, 0.1667, 0.175], ["Ga", 0.8333, 0.5, 0.175], ["Ga", 0.0, 0.8333, 0.175], ["Ga", 1.0, 0.3333, 0.175], ["N", 0.0, 0.5, 0.1894], ["N", 0.1667, 0.8333, 0.1894], ["N", 0.0, 0.0, 0.1894], ["N", 0.1667, 0.3333, 0.1894], ["N", 0.3333, 0.6667, 0.1894], ["N", 0.3333, 0.1667, 0.1894], ["N", 0.5, 0.5, 0.1894], ["N", 0.6667, 0.8333, 0.1894], ["N", 0.5, 0.0, 0.1894], ["N", 0.6667, 0.3333, 0.1894], ["N", 0.8333, 0.6667, 0.1894], ["N", 0.8333, 0.1667, 0.1894], ["Ga", 0.0, 0.5, 0.2334], ["Ga", 0.1667, 0.8333, 0.2334], ["Ga", 0.0, 0.0, 0.2334], ["Ga", 0.1667, 0.3333, 0.2334], ["Ga", 0.3333, 0.6667, 0.2334], ["Ga", 0.3333, 0.1667, 0.2334], ["Ga", 0.5, 0.5, 0.2334], ["Ga", 0.6667, 0.8333, 0.2334], ["Ga", 0.5, 0.0, 0.2334], ["Ga", 0.6667, 0.3333, 0.2334], ["Ga", 0.8333, 0.6667, 0.2334], ["Ga", 0.8333, 0.1667, 0.2334], ["N", 0.1667, 0.6667, 0.2477], ["N", 0.3333, 1.0, 0.2477], ["N", 0.1667, 0.1667, 0.2477], ["N", 0.3333, 0.5, 0.2477], ["N", 0.5, 0.8333, 0.2477], ["N", 0.5, 0.3333, 0.2477], ["N", 0.6667, 0.6667, 0.2477], ["N", 0.8333, 1.0, 0.2477], ["N", 0.6667, 0.1667, 0.2477], ["N", 0.8333, 0.5, 0.2477], ["N", 0.0, 0.8333, 0.2477], ["N", 1.0, 0.3333, 0.2477], ["H", 0.3333, 1.0, 0.2706], ["H", 0.1667, 0.1667, 0.2706], ["H", 0.3333, 0.5, 0.2706], ["H", 0.5, 0.8333, 0.2706], ["H", 0.6667, 0.6667, 0.2706], ["H", 0.6667, 0.1667, 0.2706], ["H", 0.8333, 0.5, 0.2706], ["H", 0.0, 0.8333, 0.2706], ["H", 1.0, 0.3333, 0.2706], ["O", 0.2024, 0.5187, 0.9063], ["Hf", 0.1191, 0.3425, 0.8747], ["Hf", 0.1464, 0.4595, 0.6993], ["O", 0.5188, 0.4283, 0.9169], ["Hf", 0.0826, 0.2398, 0.753], ["O", 0.8999, 0.9771, 0.9089], ["O", 0.4771, 0.5111, 0.9632], ["O", 0.3034, 0.6428, 0.6744], ["O", 0.817, 0.6598, 0.6752], ["O", 0.7879, 0.6299, 0.7683], ["O", 0.6565, 0.8083, 0.9584], ["O", 0.2808, 0.9303, 0.7243], ["O", 0.0739, 0.3557, 0.7903], ["O", 0.6703, 0.3223, 0.9572], ["O", 0.1242, 0.803, 0.6715], ["Hf", 0.502, 0.0212, 0.8753], ["O", 0.5164, 0.5021, 0.6706], ["O", 0.852, 0.4656, 0.7234], ["Hf", 0.8393, 0.3354, 0.9345], ["O", 0.2363, 0.725, 0.7978], ["O", 0.0026, 0.7897, 0.7309], ["O", 0.6567, 0.1695, 0.8462], ["O", 0.8289, 0.3673, 0.8032], ["Hf", 0.3249, 0.441, 0.9288], ["Hf", 0.7765, 0.2664, 0.703], ["O", 0.6083, 0.2452, 0.7278], ["O", 0.7128, 0.0651, 0.7217], ["Pr", 0.1449, 0.0215, 0.8256], ["Hf", 0.169, 0.6666, 0.9314], ["Hf", 0.8066, 0.3552, 0.865], ["O", 0.5934, 0.3903, 0.7844], ["O", 0.4274, 0.8435, 0.8481], ["Hf", 0.2652, 0.3731, 0.8121], ["O", 0.7374, 0.6549, 0.8945], ["O", 0.4458, 0.902, 0.7516], ["Pr", 0.1572, 0.9768, 0.9253], ["O", 0.5217, 0.9947, 0.9586], ["Hf", 0.0617, 0.5191, 0.8127], ["O", 0.3501, 0.789, 0.9045], ["Hf", 0.5685, 0.5503, 0.7694], ["O", 0.3314, 0.6804, 0.9587], ["Hf", 0.5464, 0.2637, 0.8242], ["O", 0.9851, 0.5805, 0.8467], ["O", 0.9481, 0.2754, 0.9051], ["O", 0.8186, 0.1618, 0.6693], ["Hf", 0.5446, 0.4746, 0.8705], ["O", 0.082, 0.7528, 0.9037], ["Hf", 0.9728, 0.6475, 0.6974], ["O", 0.5369, 0.1365, 0.7897], ["Hf", 0.3658, 0.8103, 0.7051], ["O", 0.8088, 0.6519, 0.9601], ["O", 0.5084, 0.749, 0.7187], ["Hf", 0.9212, 0.6694, 0.8765], ["O", 0.3847, 0.0496, 0.8379], ["O", 0.5738, 0.5145, 0.7254], ["O", 0.173, 0.8204, 0.9586], ["O", 0.5094, 0.2718, 0.876], ["Hf", 0.5142, 0.8431, 0.9346], ["O", 0.7783, 0.8449, 0.7204], ["O", 0.1668, 0.3384, 0.9594], ["O", 0.001, 0.5884, 0.7758], ["Hf", 0.8585, 0.0297, 0.6962], ["Hf", 0.5114, 0.2375, 0.923], ["O", 0.3809, 0.0441, 0.9056], ["Hf", 0.4305, 0.0947, 0.7503], ["O", 0.2279, 0.4014, 0.7316], ["O", 0.8368, 0.0051, 0.8442], ["O", 0.3611, 0.2006, 0.669], ["O", 0.4559, 0.9497, 0.6734], ["Hf", 0.5083, 0.3347, 0.698], ["O", 0.692, 0.8537, 0.6687], ["Pr", 0.1745, 0.028, 0.6967], ["O", 0.3964, 0.5254, 0.7864], ["Hf", 0.6526, 0.6344, 0.9377], ["O", 0.6746, 0.2115, 0.9044], ["O", 0.6687, 0.76, 0.773], ["O", 0.9856, 0.0094, 0.6675], ["O", 0.8663, 0.4798, 0.9018], ["Pr", 0.8221, 0.143, 0.8103], ["Hf", 0.7719, 0.8709, 0.8744], ["O", 0.6609, 0.3214, 0.6725], ["O", 0.9551, 0.8498, 0.86], ["O", 0.9624, 0.2872, 0.7201], ["Hf", 0.99, 0.15, 0.9342], ["O", 0.1403, 0.223, 0.8443], ["Hf", 0.4152, 0.9162, 0.8063], ["O", 0.8539, 0.1851, 0.9599], ["O", 0.573, 0.6816, 0.8573], ["O", 0.0327, 0.0283, 0.9612], ["O", 0.6178, 0.9258, 0.894], ["O", 0.3493, 0.4482, 0.8791], ["Hf", 0.7952, 0.4567, 0.7674], ["O", 0.3536, 0.1726, 0.9551], ["O", 0.1573, 0.3391, 0.6699], ["O", 0.018, 0.8637, 0.7904], ["Hf", 0.8808, 0.8446, 0.7607], ["O", 0.6056, 0.9462, 0.7963], ["O", 0.9868, 0.4871, 0.6735], ["Hf", 0.151, 0.7815, 0.7611], ["O", 0.432, 0.3609, 0.8304], ["O", 0.7093, 0.4591, 0.8478], ["Hf", 0.6353, 0.9067, 0.7535], ["O", 0.006, 0.5033, 0.957], ["O", 0.1949, 0.203, 0.785], ["Hf", 0.626, 0.685, 0.6955], ["O", 0.0271, 0.0723, 0.7252], ["O", 0.2788, 0.973, 0.7822], ["O", 0.8648, 0.032, 0.7694], ["O", 0.3593, 0.2071, 0.7282], ["O", 0.2282, 0.5175, 0.8408], ["O", 0.963, 0.3368, 0.8476], ["Hf", 0.393, 0.6652, 0.8727], ["O", 0.1629, 0.6588, 0.7223], ["O", 0.1719, 0.2377, 0.9093], ["O", 0.4862, 0.6514, 0.9147]]}, "definitions": "The barrier for holes is the channel's valence edge less the insulator's, and that for electrons is the insulator's conduction edge less the channel's. By our own rule, the glass's valence edge passes over one filled level for every 20 anions, which in oxides usually puts it 0.2 to 0.7 eV under the highest, and with nitrogen can put it further. Its conduction edge passes over up to as many empty levels that are spread over fewer than ten atoms.", "run_times": ["r²SCAN and HSE06 on the channel's crystal in our DFT code (4 atoms): 11 s on 16 vCPUs (Intel Xeon).", "melt, quench and vibrations of the glass with PET-MAD, 6 runs (106 atoms): 1,609 to 2,094 s each on 4 vCPUs (AMD EPYC).", "r²SCAN relaxation of the glass in our DFT code, 6 runs (106 atoms): 144 to 896 s each on 16 vCPUs (AMD EPYC, Intel Xeon).", "levels of the glass in our DFT code, once with HSE06 and twice with dielectric-dependent PBE0, 6 runs (106 atoms): 739 to 2,829 s each on 16 vCPUs (Intel Xeon).", "melt and quench of the insulator on the channel with PET-MAD, 10 runs (283 atoms): 890 to 1,595 s each on 16 vCPUs (AMD EPYC, Intel Xeon).", "r²SCAN relaxation of the stack in our DFT code, 10 runs (373 atoms): 545 to 998 s each on 16 vCPUs (Intel Xeon)."]}